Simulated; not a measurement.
{"formula": "ZrAuGa", "space_group": "F-43m", "property": "refractive index and optical absorption", "method": {"name": "r²SCAN by independent particles, moved to HSE06's gap, without excitons, local fields, phonons or spin–orbit coupling", "program": "dft", "known_error": "In our tests on 54 crystals with direct gaps over 1.2 eV, it missed the refractive index measured below the gap by 3% on average, while Abbe numbers were about a quarter too high, and absorption near the edge was often only half the measured."}, "notes": ["The remaining notes are on the crystal's structure and ground state.", "In an intermetallic compound, boride, carbide or silicide of a transition metal, the gap in r²SCAN can be too wide as well as too narrow.", "With spin–orbit coupling a gap in r²SCAN is usually too narrow, so it needn't be nearer the real one than the gap without."], "caution": "Some of these results are doubtful; see the notes after them.", "values": {"refractive_index_at_long_wavelengths": 4.38, "electronic_permittivity": 19.2, "refractive_index_at_589_nm": 5.6, "abbe_number": null, "onset_of_direct_absorption_at_1_per_μm_eV": 1.02, "onset_above_band_gap_eV": 0.11, "onset_of_direct_absorption_at_10_per_μm_eV": 1.42, "direct_absorption_at_589_nm_per_μm": 36, "efficiency_of_an_ideal_solar_cell_0.5_μm_thick_by_direct_absorption_percent": 26.7}, "structure": {"cell": {"a": 6.265}, "sites": [["Zr", "4a", 0, 0, 0], ["Au", "4c", 0.25, 0.25, 0.25], ["Ga", "4b", 0.5, 0.5, 0.5]], "relaxed_in": "r²SCAN", "starting_structure": "a calculated one from the Alexandria database"}, "ground_state": {"method": "r²SCAN", "program": "dft", "energy_above_hull_meV_per_atom": 31, "magnetic_order": "none"}, "notes_on_the_results": {"notes": ["Every transition is moved up by 0.13 eV, which makes the least direct gap 1.01 eV, as in HSE06. The band gap in HSE06 is 0.91 eV, and without phonons nothing is absorbed between the two.", "The transition across r²SCAN's least direct gap, at X, is allowed: its Kane energy 2|p|²/m is 1.55 eV, as a mean over polarisations. That is summed over the 2 transitions within about 0.03 eV of the lowest.", "Up to 8 eV, the mean ε₂, smoothed by 0.1 eV, has peaks of 28 at 2.6 eV, 11 at 5.4 eV and 7.8 at 6.4 eV.", "Light of 589 nm lies above the direct gap, so the index there is the real part of a complex one, which we haven't tested and which can change fast with the wavelength. The index doesn't rise from 656 nm to 486, where it is 5.30 and 5.13, so it has no Abbe number.", "Sunlight (AM1.5G) offers 52.1 mA/cm² above the band gap of 0.91 eV, of which a film 500 nm thick on a mirror, with no reflection at its front, absorbs 46.9 by direct transitions. With only the radiative loss of a perfect absorber with that gap, a film's efficiency would be 26.7%.", "Spin–orbit coupling, which is left out, narrows the least direct gap by 0.10 eV, and may move the onsets by as much.", "The onsets share the error of HSE06's gap. In our tests on 27 semiconductors to which it gave under 1 eV, HSE06 missed the measured gap by 0.2 eV on average.", "The remaining notes are on the crystal's structure and ground state.", "The crystal lies 31 meV per atom above another structure of this formula, one from the Materials Project in space group P-6m2."]}, "run_times": {"this_property": ["HSE06 single point with band energies (3 atoms, 6×6×6 k-mesh, bands at 2 k-points): 19 s on 16 vCPUs (Intel Xeon).", "r²SCAN single point with independent-particle optics (3 atoms, 8×8×8 k-mesh, 40 bands, k·p interpolation between the k-points): 16 s on 4 vCPUs (Intel Xeon).", "r²SCAN single point with independent-particle optics (3 atoms, 8×8×8 k-mesh, 1 k-point for the optics, 11 empty bands): 16 s on 4 vCPUs (Intel Xeon).", "Together these used 7.2 vCPU-minutes."]}}